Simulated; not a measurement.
{"title": "HBr turning OH into H₂O, on Pt(111), with a quarter layer of O in fcc hollows (2×2) (after 1 HBr)", "sort": "an anion's removal by an acid", "process": "chemical etching, by neutral molecules or atoms in a vacuum, with no ions, light or solvent", "equation": "*Pt + *OH + HBr(g) → *Pt–Br + H₂O(g)", "notation": "A star marks an atom that is bound to the rest of the solid, a dot a dangling bond, and (g) one molecule or atom in the gas. A cation is written with every halogen that touches it, shared ones included, and without its other anions, so that isn't its valence.", "surface": "Pt(111), with a quarter layer of O in fcc hollows (2×2). The surface had already been through *Pt + *O + HBr(g) → *Pt–Br + *O–H. Each earlier step gave the lowest such product that a search found, whatever its barrier.", "molecules": ["HBr, hydrogen bromide"], "series": [{"series": "A molecule parts over two of the surface's atoms (the etchant: HBr; the proton's relay: none; the earlier steps: 1 × HBr on one anion; the atoms to which its halves are drawn: a cation and OH)", "what_changes": "the surface and its site", "here": "Pt(111), with a quarter layer of O in fcc hollows (2×2); Pt and OH"}, {"series": "A molecule parts over two of the surface's atoms (the etchant: HX; the proton's relay: none; the surface: Pt(111), with a quarter layer of O in fcc hollows (2×2); the earlier steps: 1 × HX on one O; the atoms to which its halves are drawn: Pt and OH)", "what_changes": "the halogen X", "here": "Br"}], "method": {"slab": "The slab was cut from the bulk crystal, with 4 atomic layers. The lowest 2 are held at the bulk's places. For this record DFT relaxed all but the 32 held atoms of the slab's 70 (Pt₆₄HO₄Br), in a periodic cell of 11.10 by 11.10 Å at 120° (1.07 nm²) that is 25 Å high.", "dft": "Plane-wave PAW DFT, with a cutoff of 570 eV (around which the plane waves fade out), a 3×3 mesh of k-points centred on Γ, Gaussian smearing of 0.2 eV and a dipole correction. Each gas is one molecule in a box, at the same cutoff. Structures were converged on r²SCAN+rVV10's own forces, to 0.03 eV/Å unless a doubt says otherwise, by our optimiser, in which a learned potential only chooses the next point. Each energy is then a single point with a search for lower electronic states, magnetic ones included. The values in rev-vdW-DF2 and RPBE are such single points on r²SCAN+rVV10's structures, and not those methods' own minima or saddles. RPBE has no dispersion term, so can put a state that dispersion binds, as it does a large adsorbed molecule, far too high.", "search": "Paths were searched with the potential PET-MAD (PET-MAD-S 1.6, learned from r²SCAN without spin), with D3(BJ) added. From 8 choices of reacting atoms it relaxed 108 poses with the bonds half made, tried to climb from 15 of them to saddles, and drove the bonds from 10 other starts, and found 7 paths, repeats included. The choices were of these sorts: over two bonded atoms; over two atoms that aren't bonded. One of the lowest paths was then tried in DFT. A lower path, or another reaction altogether, may exist. Any barrier between the gas and the path's start wasn't searched for in DFT. Beside those counts, a second search from 33 new starts, with another learned potential, offered DFT two further paths. The lowest product was also sought by a second search, from new starts.", "zero_point_terms": "They are harmonic, from the vibrations of 7 atoms at and around the reacting bonds, with all the others held."}, "known_errors": ["This sort of step hasn't been checked against measurements. Where 17 saddles from the same search were set against experiments, mostly for small molecules on silicon and metals, r²SCAN+rVV10's energy from the gas was off by 0.38 eV on average (70% of their mean size), and too low in 16. In a related check of 14 measured bonds of H, O, Cl and I atoms to metals, r²SCAN+rVV10 overbound by a mean 12% (28% in the four with a halogen), where RPBE erred by 5%.", "In a random 44 steps with a whole barrier, a harder search from another seed moved that by a mean 0.04 eV (3%), and lowered no highest saddle by over 0.05 eV, but in two it found only a barrier 0.3 or 0.5 eV (5 or 48%) higher. Of eight with a partial or stray path, it lowered one by 1.05 eV (75% of those barriers' mean). Of 11 with no barrier, it gave a saddle in one. ", "Energies are electronic ones, extrapolated to no smearing, with no zero-point, thermal or entropy terms and no spin–orbit coupling. They hold for this slab and coverage, and the slab's size wasn't varied for this case.", "A surface that earlier steps prepared may not be in its lowest form. "], "doubts": ["Some of these results are doubtful; see the notes after them."], "reacting_bonds": {"mechanism_searched": "The molecule's Br goes to Pt. Its H goes to OH, which leaves as H₂O.", "site_and_mechanism": "over two atoms that aren't bonded", "bonds_to_form": ["Pt64–Br71", "O65–H72"], "bonds_to_break": ["Br71–H72"], "bonds_free_to_break_or_stay": ["O65–Pt49", "O65–Pt52"]}, "outcome": "No barrier was found along this path. DFT followed it downhill to the reacted state. It starts 0.14 eV below the reactants apart, with the gas's nearest atom 3.2 Å from one of the surface's. The gas can also stay whole, as the adsorbed complex, and the barrier from that is unknown. The step's largest rise is from the path's end to the products apart. Once what leaves is taken away, Br69 moves by 1.6 Å and bonds to Pt52. No path with both motions was calculated, and one may rise higher.", "values": [{"quantity": "barrier from the path's start to its end", "definition": "No saddle was found, in r²SCAN+rVV10. The other methods didn't test that.", "eV": {"r²SCAN+rVV10": 0.0}}, {"quantity": "largest rise", "definition": "Each method's own largest rise from one state to a later one, between the reactants and the products, among the states that it calculated. In r²SCAN+rVV10 it's from the path's end to the products apart.", "eV": {"r²SCAN+rVV10": 0.5, "rev-vdW-DF2": 0.38, "RPBE": 0.0}, "agreement": "The slab's 2 methods with dispersion span 0.12 eV, or 24% of r²SCAN+rVV10's value.", "zero_point_term_to_add_eV": {"r²SCAN+rVV10": -0.09}}, {"quantity": "adsorption energy", "definition": "The energy of the adsorbed complex less that of the reactants apart. It's negative where the gas binds, before it reacts. Only places near the reacting sites were searched.", "eV": {"rev-vdW-DF2": -0.48, "RPBE": 0.14}, "zero_point_term_to_add_eV": {"r²SCAN+rVV10": 0.04}}, {"quantity": "reaction energy", "definition": "The energy of the products apart less that of the reactants apart. It's negative where the step releases energy. The surface after was relaxed from this path's end, and may not be in its lowest form.", "eV": {"r²SCAN+rVV10": -1.64, "rev-vdW-DF2": -1.56, "RPBE": -1.35}, "agreement": "The slab's 2 methods with dispersion agree on the sign, and span 0.08 eV, or 5% of r²SCAN+rVV10's value. RPBE, without dispersion, has the same sign as r²SCAN+rVV10.", "zero_point_term_to_add_eV": {"r²SCAN+rVV10": 0.06}}, {"quantity": "reaction energy before anything leaves", "definition": "The energy of the path's end less that of the reactants apart.", "eV": {"r²SCAN+rVV10": -2.14, "rev-vdW-DF2": -1.94, "RPBE": -1.33}, "agreement": "The slab's 2 methods with dispersion agree on the sign, and span 0.20 eV, or 9% of r²SCAN+rVV10's value. RPBE, without dispersion, has the same sign as r²SCAN+rVV10.", "zero_point_term_to_add_eV": {"r²SCAN+rVV10": 0.15}}, {"quantity": "desorption energy of what leaves", "definition": "The energy of the products apart less that of the path's end. It includes the surface's relaxation afterwards, and no barrier to it was searched for.", "eV": {"r²SCAN+rVV10": 0.5, "rev-vdW-DF2": 0.38, "RPBE": -0.02}, "agreement": "The slab's 2 methods with dispersion agree on the sign, and span 0.12 eV, or 24% of r²SCAN+rVV10's value.", "zero_point_term_to_add_eV": {"r²SCAN+rVV10": -0.09}}], "notes": ["A separate search over sites and conformers found no product of this equation alone that lies more than 0.05 eV below this path's."], "states": {"about": "All of these are r²SCAN+rVV10's, unless a key names another method. An atom's number is its place in the cell, and a bonded neighbour is any atom within about 1.3 times the sum of the covalent radii, which at a saddle can be a mere contact. Energies count from the surface before the step, with any arriving gas far away. Stiff vibrations are the harmonic ones above 1300 cm⁻¹, of the atoms around the reacting bonds alone. Where a molecule has no bound empty level, its LUMO is a state of its box. A d band's centre is taken from 10 eV below the Fermi level to 5 eV above. The dipole is the whole cell's, and is positive where its positive end is on top.", "in_order": [{"state": "the surface before the step", "is": "a minimum", "lengths_Å": {"O65–Pt49": 2.11, "O65–Pt52": 2.11}, "stiff_vibrations_per_cm": [3591], "bonded_neighbours_Å": {"Pt49": "O65 2.11, 9 Pt at 2.71 to 2.92", "Pt52": "O65 2.11, 9 Pt at 2.70 to 2.90", "Pt64": "9 Pt at 2.72 to 2.80", "O65": "H70 0.97, Pt49 2.11, Pt52 2.11"}, "bader_charges_e": {"Pt49": 0.21, "Pt52": 0.23, "Pt64": -0.03, "O65": -0.95}, "work_function_eV": 5.95, "d_band_centres_from_the_fermi_level_eV": {"Pt49": -2.84, "Pt52": -2.87, "Pt64": -2.54}, "dipole_e_Å": -0.08}, {"state": "the arriving gas", "is": "a molecule of HBr", "lengths_Å": {"Br71–H72": 1.42}, "stiff_vibrations_per_cm": [2637], "bonded_neighbours_Å": {"Br71": "H72 1.42", "H72": "Br71 1.42"}, "bader_charges_e": {"Br71": -0.13, "H72": 0.13}, "homo_lumo_gap_eV": {"r²SCAN+rVV10": 6.8}}, {"state": "the adsorbed complex", "is": "a minimum off the path, the lowest that was found with the gas whole, which may lie at another site", "lengths_Å": {"Br71–H72": 1.45, "Br71–Pt54": 2.7, "H72–O68": 2.01}, "stiff_vibrations_per_cm": [2322, 3588], "bonded_neighbours_Å": {"Pt54": "Br71 2.70, 9 Pt at 2.76 to 2.83", "O68": "Pt59 2.03, Pt63 2.04, Pt58 2.04", "Br71": "H72 1.45, Pt54 2.70", "H72": "Br71 1.45"}, "bader_charges_e": {"Pt54": -0.01, "O68": -0.8, "Br71": -0.06, "H72": 0.23, "sum over the atoms from the gas": 0.17}, "work_function_eV": 5.55, "dipole_e_Å": 0.16, "other_bonds_since_the_reactants": "Pt54–Br71 formed"}, {"state": "the path's start", "is": "no minimum, but the point from which DFT's free relaxation began, as the potential's search placed it", "energy_eV": -0.14, "lengths_Å": {"Pt64–Br71": 4.7, "O65–H72": 3.15, "Br71–H72": 1.42, "O65–Pt49": 2.11, "O65–Pt52": 2.11}}, {"state": "the path's end", "is": "a minimum", "energy_eV": -2.14, "lengths_Å": {"Pt64–Br71": 2.46, "O65–H72": 0.98, "Br71–H72": 2.24, "O65–Pt49": 3.34, "O65–Pt52": 2.15}, "stiff_vibrations_per_cm": [1487, 3340, 3427], "bonded_neighbours_Å": {"Pt49": "9 Pt at 2.70 to 2.81", "Pt52": "O65 2.15, 9 Pt at 2.72 to 2.81", "Pt64": "Br71 2.46, 9 Pt at 2.77 to 2.83", "O65": "H70 0.98, H72 0.98, Pt52 2.15", "Br71": "Pt64 2.46", "H72": "O65 0.98"}, "bader_charges_e": {"Pt49": 0.0, "Pt52": 0.2, "Pt64": 0.05, "O65": -1.14, "Br71": -0.31, "H72": 0.62}, "work_function_eV": 5.84, "dipole_e_Å": -0.01}, {"state": "the surface after the step", "is": "a minimum", "lengths_Å": {"Pt64–Br71": 2.55}, "bonded_neighbours_Å": {"Pt49": "Br71 2.56, 9 Pt at 2.68 to 2.88", "Pt52": "Br69 2.60, 9 Pt at 2.72 to 2.82", "Pt64": "Br71 2.55, 9 Pt at 2.73 to 2.88", "Br71": "Pt64 2.55, Pt49 2.56"}, "bader_charges_e": {"Pt49": 0.06, "Pt52": 0.06, "Pt64": 0.03, "Br71": -0.18}, "work_function_eV": 5.71, "dipole_e_Å": 0.06, "other_bonds_since_the_reactants": "Pt49–Br71 and Pt52–Br69 formed"}, {"state": "the leaving gas", "is": "a molecule of H₂O", "lengths_Å": {"O65–H72": 0.96}, "stiff_vibrations_per_cm": [1642, 3809, 3912], "bonded_neighbours_Å": {"O65": "H72 0.96, H70 0.96", "H72": "O65 0.96"}, "bader_charges_e": {"O65": -1.14, "H72": 0.57}, "homo_lumo_gap_eV": {"r²SCAN+rVV10": 7.22}}]}, "structures": {"about": "Positions in Å of the reacting groups and the atoms that hold them, with the vacuum along +z. The minima and saddles are r²SCAN+rVV10's. The slab is periodic in its plane, so two bonded atoms may be printed a cell apart.", "the path's start": "Pt49 -0.05 6.38 12.90; Pt52 1.30 3.95 12.85; Pt64 -1.45 3.97 12.71; O65 0.72 5.19 14.46; H70 1.54 5.54 14.85; Br71 -1.20 4.69 17.35; H72 0.15 4.25 17.42", "the path's end": "Pt49 0.04 6.43 12.78; Pt52 1.39 4.07 12.87; Pt64 -1.39 4.01 12.85; O65 1.39 4.34 15.01; H70 2.20 3.94 15.39; Br71 -1.66 3.91 15.30; H72 0.57 3.95 15.39"}, "notes_on_the_results": {"doubts": ["The program warned of the electronic state or energy of the surface before the step (unconfirmed nonmagnetic state).", "The program warned of the electronic state or energy of the path's start (unconfirmed nonmagnetic state).", "The program warned of the electronic state or energy of the path's end (unconfirmed nonmagnetic state).", "The program warned of the electronic state or energy of the adsorbed complex (unconfirmed nonmagnetic state).", "The program warned of the electronic state or energy of the surface after the step (unconfirmed nonmagnetic state)."]}, "run_times": ["search for the lowest product with the learned potential PET-MAD and D3(BJ), 2 runs (70 to 72 atoms): 156 to 306 s each on 16 vCPUs (AMD EPYC).", "r²SCAN+rVV10 relaxation, with the learned potential PET-MAD choosing the steps, 16 runs (68 to 72 atoms): 202 to 1,640 s each on 16 vCPUs (AMD EPYC, Intel Xeon, Intel Xeon 6975P-C).", "r²SCAN+rVV10 single point, with a search for lower electronic states, 18 runs (68 to 72 atoms): 1,476 to 9,092 s each on 16 vCPUs (AMD EPYC, Intel Xeon, Intel Xeon 6975P-C).", "r²SCAN+rVV10 relaxation of a molecule in the DFT code, with the learned potential PET-MAD choosing the steps, 2 runs (2 to 3 atoms): 16 to 21 s each on 8 vCPUs (AMD EPYC, Intel Xeon).", "r²SCAN+rVV10 single point of a molecule in the DFT code, with a search for lower electronic states, 2 runs (2 to 3 atoms): 19 to 25 s each on 8 vCPUs (AMD EPYC, AMD EPYC 9755).", "relaxations with the learned potential PET-MAD and D3(BJ), 2 runs (69 to 70 atoms): 97 to 110 s each on 8 vCPUs (AMD EPYC, Intel Xeon).", "search for the step's paths with the learned potential PET-MAD and D3(BJ) (72 atoms): 2,118 s on 16 vCPUs (AMD EPYC).", "starts for a second search with the learned potential PET-MAD and D3(BJ) (72 atoms): 250 s on 8 vCPUs (Intel Xeon).", "searches for saddles and their ends with a learned potential, and not DFT (72 atoms): 104 s on one shared H100.", "single points on a second search's paths with the learned potential PET-MAD and D3(BJ) (72 atoms): 179 s on 4 vCPUs (AMD EPYC).", "r²SCAN+rVV10 search for saddles and their ends in the DFT code, with the learned potential PET-MAD choosing the steps (72 atoms): 986 s on 16 vCPUs (AMD EPYC).", "first guesses at the step's saddles with the learned potential PET-MAD and D3(BJ) (72 atoms): 237 s on 16 vCPUs (AMD EPYC).", "relaxations with a learned potential, and not DFT (69 atoms): 19 s on one shared H100.", "checks of the proposed structures with the learned potential PET-MAD and D3(BJ) (72 atoms): 23 s on 8 vCPUs (Intel Xeon).", "rev-vdW-DF2 single point of a molecule in the DFT code, with a search for lower electronic states, 2 runs (2 to 3 atoms): 9 to 18 s each on 8 vCPUs (AMD EPYC).", "RPBE single point of a molecule in the DFT code, with a search for lower electronic states, 2 runs (2 to 3 atoms): 5 to 8 s each on 8 vCPUs (AMD EPYC).", "rev-vdW-DF2 single point, with a search for lower electronic states (70 atoms): 672 s on 16 vCPUs (AMD EPYC).", "RPBE single point, with a search for lower electronic states (70 atoms): 687 s on 16 vCPUs (AMD EPYC).", "rev-vdW-DF2 single points on 3 structures in the DFT code, with a search for lower electronic states (72 atoms): 1,867 s on 16 vCPUs (Intel Xeon).", "RPBE single points on 3 structures in the DFT code, with a search for lower electronic states (72 atoms): 1,191 s on 16 vCPUs (AMD EPYC).", "r²SCAN+rVV10 force constants by finite differences in the DFT code, 4 runs (69 to 72 atoms): 891 to 2,331 s each on 16 vCPUs (AMD EPYC, Intel Xeon).", "r²SCAN+rVV10 force constants by finite differences in the DFT code, 2 runs (2 to 3 atoms): 28 s each on 8 vCPUs (AMD EPYC)."]}